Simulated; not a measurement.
{"formula": "Ca2LaAg9", "space_group": "R-3m", "property": "orbital make-up of the electronic states", "method": {"name": "r²SCAN, with Löwdin's projections of the states", "program": "our DFT code", "known_error": "In our tests on 61 crystals, our DFT code and VASP agreed within 0.05 eV on a centre and 1 point on a share nine times in ten, but another choice of orbitals often changes a share by 10 to 60% of itself, and typically moves a centre by 0.1 eV, or by 0.3 for an early metal's d and 0.7 for a metal's p."}, "notes": ["Our DFT code projects the states on free atoms' orbitals, made orthogonal by Löwdin's method, and our own script averages over energy, so counts and shares are approximate.", "A shell's centre is the mean energy of the middle 80% of its filled states, over all its element's atoms, and its marks are the means around their 10% and 90% points. Its count includes its share of the bonds, so a formally empty shell has one too.", "Energies are from the Fermi level, and states are counted down to −12 eV, or −17 for La 5d. A shell may have gaps between its marks, so its centre is a mean and needn't be a level. Weight in a distant band can pull a mark far out, and the centre too.", "Densities of states are of both spins, and are converged to about 5%, except beside narrow peaks and in dips. Those at the Fermi level are averaged over about 0.1 eV, so beside a steep edge they take in its tail.", "The empty d shell of Ca is projected on for the shares, and not for the counts.", "The d shells of Ca and La are wide enough to take in part of the neighbours' states, so their weight in the filled states and at the Fermi level can be too high.", "The f shell of La is empty in the free atom, so its count is mixed in from other states, and its weight in the filled states and at the Fermi level depends much on the projection."], "caution": "Some of these results are doubtful; see the notes after them.", "values": {"filled_shells": {"La 5d": {"electrons_per_atom": 2.3, "centre_eV": -2.16, "lower_mark_eV": -5.7, "upper_mark_eV": -0.2}, "La 4f": {"electrons_per_atom": 0.1, "centre_eV": -2.15, "lower_mark_eV": -5.6, "upper_mark_eV": -0.1}, "Ag 4d": {"electrons_per_atom": 9.9, "centre_eV": -5.0, "lower_mark_eV": -6.1, "upper_mark_eV": -3.9}}, "states_at_the_fermi_level_per_eV_per_atom": 0.53, "mean_states_per_eV_per_atom_in_ranges_from_the_fermi_level": {"−1.5 to 0 eV": 0.35, "−0.3 to 0 eV": 0.37, "0 to 0.3 eV": 0.66, "0 to 1.5 eV": 1.12}, "shares_at_the_fermi_level_percent": {"La 5d": 26, "Ca 3d": 17, "Ag 4d": 8, "La 4f": 3, "the rest": 46}, "states_at_the_fermi_level_per_eV_per_atom_of_its_element": {"Ca 3d": 0.56, "La 5d": 1.66, "La 4f": 0.16, "Ag 4d": 0.053}}, "structure": {"cell": {"a": 5.673, "c": 27.777}, "sites": [["Ca", "6c", 0, 0, 0.1434], ["La", "3a", 0, 0, 0], ["Ag", "3b", 0, 0, 0.5], ["Ag", "6c", 0, 0, 0.3327], ["Ag", "18h", 0.166, 0.834, 0.2494]], "relaxed_in": "r²SCAN", "starting_structure": "a calculated one from the Alexandria database"}, "ground_state": {"method": "r²SCAN", "program": "our DFT code", "energy_above_hull_meV_per_atom": 28, "magnetic_order": "none"}, "notes_on_the_results": {"notes": ["Within 1.5 eV of the Fermi level the density of states, per eV and atom and averaged over about 0.1 eV, is highest (4.09) at +1.45 eV. Within 1.5 eV of the Fermi level it is lowest (0.25) at −1.25 eV.", "The rest of the states lies in shells that aren't named, such as most elements' outer s, or in no orbital, as between the atoms. At the Fermi level it is so large that the named shells are a poor description. Most metals' empty p shells aren't projected on, so their neighbours' counts and shares take in part of that weight."]}, "run_times": {"this_property": ["Our DFT code, r²SCAN single point with density of states, 2 runs (12 atoms, 8×8×8 k-mesh, 14×14×14 k-mesh for the density of states): 1.7 to 1.8 min each on 16 vCPUs (Intel Xeon).", "Of these, the runs added for the analysis of the shells (methods run: r²SCAN) used 28 vCPU-minutes.", "Of these, the runs added for the analysis of the Fermi level (methods run: r²SCAN) used 27 vCPU-minutes.", "A calculation may also rest on runs that weren't added for it."]}}